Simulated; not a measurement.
{"material": "amorphous SiO₂/largely crystalline HfO₂ with an oxide layer of 75% Ba and 25% Mg", "family": "dipole layers between amorphous silica and largely crystalline hafnia", "design": {"dopant": "Ba", "codopant": "Mg", "share": 25}, "added_cations_1e14_per_cm2": {"Ba": 5.44, "Mg": 1.81}, "method": "Learned potentials made this structure. NEP89 quenched the two films, and PET-MAD relaxed them, and then, with every mass set to 25 u, melted the middle of the stack at 5000 K, held it at 3200 K for 4.5 ps, cooled it to 1400 K in 9 ps and then to 100 K, and relaxed it. r²SCAN at 500 eV (PAW, Γ point, dipole correction) then relaxed it for up to 12 steps, towards 0.12 eV/Å. Atoms tagged 0 stayed where the potentials put them, and those tagged 2 moved as one body. The undoped stacks' and crystalline oxides' values were calculated beforehand in the DFT code, with the same PAW files. A threshold shift is the vacuum step of a blank, which is the same stack with a layer of HfO₂, less this stack's.", "check_against_measurements": "This method missed its check: for six elements, differences between mean shifts were 0.32 V off, where 0.25 was allowed and predicting no change gives 0.44. That supports a large change's direction, and not its size. The other quantities are unchecked. No measured shift was compared for Ba.", "limits": "There is no silicon channel, gate metal or fixed charge, and the layer was put at the interface by hand. The potentials have no explicit long-range electrostatics. PET-MAD's energies favour large dipoles more than r²SCAN's do, so it probably exaggerates differences between layers. The slab's free faces can set its gap. The melt's height is fixed by an assumed volume for each oxide, which the added thickness mostly repeats.", "note": "This is one small glass. Its step scatters from glass to glass by 0.6 to 1.2 V, depending on the layer, so only the mean of many is a prediction. A state's shares are as the DFT code divides it among the atoms, and another division would give other shares.", "zero_of_the_shifts": "The blank only adds HfO₂ to HfO₂, which should shift nothing, yet its vacuum step lies 0.26 ± 0.05 V from that of the stack with no layer, for an unknown cause. So the zero of these shifts is unsure by about that much, and those from the blank were mostly more negative than the measured ones.", "threshold_shift_of_all_cells_V": {"mean": -1.314, "standard_error": 0.082, "cells": 126, "mean_from_the_stack_with_no_layer": -1.048}, "r2SCAN": {"vacuum_step_hafnia_less_silica_eV": -0.586, "slab_gap_eV": 4.446, "highest_filled_state_shares": {"Si": 0.02, "O": 0.95, "Hf": 0.02, "Ba": 0.01, "Mg": 0.0}, "lowest_empty_state_shares": {"Si": 0.0, "O": 0.4, "Hf": 0.6, "Ba": 0.0, "Mg": 0.0}, "threshold_shift_V": -0.376, "largest_force_left_eV_per_angstrom": 0.109, "dopants": {"Ba": {"effective_coordination_number": 5.74, "oxygen_bond_angstrom": 2.735, "share_of_its_oxygens_on_Si": 0.75, "share_of_its_oxygens_on_Hf": 0.38}, "Mg": {"effective_coordination_number": 4.45, "oxygen_bond_angstrom": 2.033, "share_of_its_oxygens_on_Si": 0.4, "share_of_its_oxygens_on_Hf": 0.6}}, "Si_O_Si_bridges": 41, "oxygens_on_one_Si": 14, "O_O_bonds": 0}, "structure_from_the_learned_potentials": {"cell_angstrom": [10.5, 10.5, 29.0], "elements": "Si O Si O O Si Si O Si O O O O Si O Si O O O O Si O Si O O Si Si Si O O O O Si O O Si O O O Si O O O Si O Si O O O O O O O Si Si O O O O O O O Si Si Si O Si O O Si O O Hf Hf Hf Hf Hf O O O Hf Hf O Hf Hf O O O O O O Hf O O O O O O Hf Hf O Hf O O O O O O Hf O O O Hf O Hf O Hf Hf O O O O O Hf O Hf O O O O O Hf Hf O Hf Hf O O O O O O O O Ba O Ba Mg Ba O O O O Ba Ba O O Ba O Mg", "tags": "1111001010010000000001011110000101010010101000101011001100011111111100112221222221112211211212121111121211121212221211212212121212211221211121221111111111111111", "positions_angstrom": [[7.09, 4.734, 8.998], [4.52, 3.264, 11.806], [0.658, 1.689, 11.46], [9.49, 1.581, 11.771], [0.617, 8.298, 5.581], [5.634, 7.336, 8.261], [5.792, 2.988, 12.788], [6.863, 6.361, 8.711], [5.186, 0.906, 15.176], [8.092, 10.269, 7.657], [0.619, 5.64, 5.716], [4.982, 7.79, 9.663], [3.835, 1.949, 5.09], [0.667, 4.243, 6.546], [4.625, 6.351, 7.435], [8.202, 0.136, 6.062], [4.425, 3.103, 7.332], [7.179, 9.641, 5.25], [0.771, 4.534, 8.145], [8.822, 2.155, 8.291], [4.677, 1.736, 8.17], [5.642, 4.167, 9.566], [8.435, 2.931, 6.924], [2.754, 8.946, 9.079], [6.296, 7.277, 12.675], [4.302, 3.501, 10.212], [0.547, 1.85, 14.26], [1.352, 7.004, 6.176], [7.817, 1.752, 5.939], [5.42, 7.312, 5.089], [9.778, 3.491, 6.224], [0.337, 8.133, 9.847], [3.579, 0.453, 5.733], [6.465, 4.46, 13.001], [2.006, 3.444, 6.114], [3.642, 8.451, 10.361], [9.753, 10.49, 5.582], [1.272, 7.04, 7.81], [4.237, 9.401, 11.48], [5.799, 8.831, 5.655], [0.448, 0.257, 14.182], [2.869, 7.014, 5.628], [1.106, 2.511, 12.86], [7.788, 0.97, 8.705], [6.238, 1.427, 8.494], [0.658, 9.84, 6.078], [8.205, 4.761, 10.127], [2.009, 0.063, 5.524], [0.779, 5.527, 10.553], [0.725, 9.852, 7.687], [7.927, 0.342, 10.163], [5.33, 2.217, 14.136], [3.978, 0.544, 7.311], [3.627, 3.347, 5.936], [0.938, 7.091, 11.018], [1.379, 0.324, 11.294], [5.976, 8.555, 7.248], [4.214, 4.76, 5.337], [7.401, 4.099, 7.447], [2.545, 7.458, 11.16], [3.806, 1.034, 16.05], [4.023, 2.007, 9.612], [6.322, 5.984, 13.687], [1.339, 4.275, 9.659], [8.012, 0.904, 11.7], [7.881, 6.07, 14.277], [1.269, 8.549, 8.574], [10.465, 7.297, 12.246], [4.566, 9.791, 5.172], [4.319, 6.324, 5.832], [0.761, 2.904, 10.327], [2.961, 4.35, 9.84], [6.803, 4.456, 22.379], [9.391, 2.703, 23.478], [4.14, 9.705, 23.471], [9.078, 6.089, 15.834], [9.393, 9.703, 23.475], [8.244, 0.956, 23.903], [5.394, 6.204, 21.895], [2.672, 6.205, 22.09], [1.557, 4.456, 22.382], [5.495, 6.176, 19.744], [3.704, 10.002, 18.528], [0.208, 2.869, 19.799], [9.39, 6.202, 23.477], [5.434, 4.459, 23.854], [1.487, 6.437, 18.076], [1.405, 4.42, 20.31], [0.184, 7.958, 23.844], [3.042, 7.922, 16.312], [7.618, 10.064, 12.51], [1.557, 7.956, 22.374], [0.987, 0.989, 20.256], [8.242, 4.456, 23.906], [1.208, 9.85, 17.998], [0.183, 4.451, 23.852], [6.95, 2.102, 12.024], [8.77, 4.312, 16.756], [2.526, 8.214, 18.154], [9.954, 2.603, 16.648], [6.21, 0.916, 20.05], [6.806, 7.951, 22.376], [4.315, 7.642, 19.049], [2.67, 2.708, 22.094], [3.547, 2.06, 18.923], [6.446, 2.784, 18.188], [6.924, 6.127, 18.285], [0.145, 2.698, 21.896], [5.099, 2.882, 19.714], [7.924, 6.202, 22.084], [9.542, 4.787, 19.485], [5.391, 2.714, 21.894], [6.807, 0.956, 22.376], [2.67, 9.706, 22.082], [0.048, 9.656, 19.723], [5.433, 0.957, 23.843], [7.477, 0.894, 18.074], [5.304, 9.546, 19.701], [8.244, 7.949, 23.903], [8.947, 2.471, 18.743], [7.919, 2.708, 22.089], [2.993, 7.96, 23.901], [6.593, 7.984, 20.291], [4.14, 2.707, 23.48], [1.548, 8.057, 20.23], [1.554, 0.956, 22.376], [9.634, 7.755, 19.497], [2.993, 0.954, 23.902], [0.29, 5.779, 15.097], [0.142, 9.707, 21.89], [5.434, 7.956, 23.847], [2.564, 1.028, 17.624], [7.826, 4.296, 18.608], [2.993, 4.459, 23.911], [4.142, 6.206, 23.48], [0.439, 6.255, 19.743], [5.393, 9.702, 21.887], [6.546, 9.515, 18.165], [6.684, 4.403, 20.314], [4.329, 4.675, 19.282], [0.149, 6.201, 21.897], [8.797, 10.258, 19.171], [0.184, 0.951, 23.85], [7.916, 9.703, 22.094], [8.771, 9.77, 14.905], [5.159, 6.01, 14.774], [5.522, 8.152, 16.178], [7.973, 8.104, 18.597], [8.192, 7.697, 10.781], [1.325, 2.263, 15.642], [5.056, 10.04, 14.265], [9.033, 0.921, 16.742], [1.023, 2.529, 18.005], [9.382, 4.414, 12.493], [2.616, 5.319, 15.946], [8.6, 7.81, 16.642], [9.61, 2.583, 14.585], [2.321, 9.39, 13.34], [6.481, 0.732, 16.137], [5.769, 9.22, 12.656]]}, "structure_after_r2SCAN": {"cell_angstrom": [10.5, 10.5, 29.0], "elements": "Si O Si O O Si Si O Si O O O O Si O Si O O O O Si O Si O O Si Si Si O O O O Si O O Si O O O Si O O O Si O Si O O O O O O O Si Si O O O O O O O Si Si Si O Si O O Si O O Hf Hf Hf Hf Hf O O O Hf Hf O Hf Hf O O O O O O Hf O O O O O O Hf Hf O Hf O O O O O O Hf O O O Hf O Hf O Hf Hf O O O O O Hf O Hf O O O O O Hf Hf O Hf Hf O O O O O O O O Ba O Ba Mg Ba O O O O Ba Ba O O Ba O Mg", "tags": "1111001010010000000001011110000101010010101000101011001100011111111100112221222221112211211212121111121211121212221211212212121212211221211121221111111111111111", "positions_angstrom": [[7.094, 4.741, 8.985], [4.504, 3.418, 11.772], [0.644, 1.803, 11.512], [9.477, 1.724, 11.843], [0.617, 8.298, 5.581], [5.634, 7.336, 8.261], [5.795, 3.242, 12.745], [6.863, 6.361, 8.711], [5.208, 1.246, 15.178], [8.092, 10.269, 7.657], [0.619, 5.64, 5.716], [4.964, 7.807, 9.659], [3.835, 1.949, 5.09], [0.667, 4.243, 6.546], [4.625, 6.351, 7.435], [8.202, 0.136, 6.062], [4.425, 3.103, 7.332], [7.179, 9.641, 5.25], [0.771, 4.534, 8.145], [8.822, 2.155, 8.291], [4.677, 1.736, 8.17], [5.638, 4.188, 9.52], [8.435, 2.931, 6.924], [2.749, 8.958, 9.095], [6.308, 7.528, 12.694], [4.298, 3.548, 10.173], [0.694, 2.241, 14.31], [1.352, 7.004, 6.176], [7.817, 1.752, 5.939], [5.42, 7.312, 5.089], [9.778, 3.491, 6.224], [0.325, 8.161, 9.834], [3.579, 0.453, 5.733], [6.424, 4.735, 12.943], [2.006, 3.444, 6.114], [3.632, 8.474, 10.391], [9.753, 10.49, 5.582], [1.272, 7.04, 7.81], [4.215, 9.452, 11.496], [5.799, 8.831, 5.655], [0.643, 0.644, 14.395], [2.869, 7.014, 5.628], [1.148, 2.736, 12.811], [7.788, 0.97, 8.705], [6.238, 1.427, 8.494], [0.658, 9.84, 6.078], [8.214, 4.733, 10.098], [2.009, 0.063, 5.524], [0.799, 5.558, 10.539], [0.725, 9.852, 7.687], [7.948, 0.439, 10.196], [5.347, 2.517, 14.108], [3.978, 0.544, 7.311], [3.627, 3.347, 5.936], [0.913, 7.121, 11.01], [1.309, 0.399, 11.422], [5.976, 8.555, 7.248], [4.214, 4.76, 5.337], [7.401, 4.099, 7.447], [2.512, 7.505, 11.191], [3.838, 1.418, 16.055], [4.041, 2.029, 9.618], [6.359, 6.237, 13.702], [1.338, 4.298, 9.652], [7.984, 1.098, 11.705], [7.941, 6.286, 14.231], [1.274, 8.553, 8.574], [10.365, 7.292, 12.182], [4.566, 9.791, 5.172], [4.319, 6.324, 5.832], [0.758, 2.925, 10.296], [2.96, 4.378, 9.774], [6.821, 5.021, 22.355], [9.409, 3.267, 23.454], [4.158, 10.27, 23.446], [9.185, 6.602, 15.735], [9.411, 10.267, 23.451], [8.262, 1.521, 23.879], [5.412, 6.768, 21.871], [2.69, 6.77, 22.066], [1.575, 5.02, 22.358], [5.542, 6.73, 19.721], [3.679, 10.534, 18.605], [0.242, 3.427, 19.782], [9.408, 6.766, 23.453], [5.452, 5.023, 23.83], [1.524, 6.955, 18.067], [1.438, 4.973, 20.284], [0.202, 8.522, 23.82], [3.095, 8.405, 16.285], [7.57, 10.297, 12.554], [1.575, 8.521, 22.35], [1.041, 1.546, 20.224], [8.26, 5.02, 23.882], [1.229, 10.364, 17.958], [0.201, 5.016, 23.828], [6.96, 2.344, 11.982], [8.926, 4.887, 16.754], [2.556, 8.725, 18.114], [10.028, 3.14, 16.632], [6.247, 1.472, 20.019], [6.824, 8.515, 22.352], [4.377, 8.17, 18.948], [2.688, 3.272, 22.07], [3.644, 2.616, 18.831], [6.506, 3.345, 18.152], [6.96, 6.685, 18.246], [0.163, 3.262, 21.872], [5.157, 3.443, 19.673], [7.942, 6.766, 22.06], [9.559, 5.347, 19.515], [5.409, 3.278, 21.87], [6.825, 1.52, 22.352], [2.688, 10.271, 22.058], [0.09, 10.208, 19.696], [5.451, 1.522, 23.819], [7.509, 1.44, 18.06], [5.341, 10.101, 19.68], [8.262, 8.513, 23.879], [8.997, 3.045, 18.718], [7.937, 3.272, 22.065], [3.011, 8.524, 23.877], [6.615, 8.535, 20.271], [4.158, 3.272, 23.456], [1.582, 8.603, 20.204], [1.572, 1.52, 22.352], [9.671, 8.313, 19.444], [3.011, 1.519, 23.878], [0.435, 6.352, 15.094], [0.16, 10.271, 21.866], [5.452, 8.521, 23.823], [2.598, 1.53, 17.627], [7.882, 4.859, 18.573], [3.011, 5.024, 23.887], [4.16, 6.771, 23.456], [0.465, 6.809, 19.729], [5.411, 10.266, 21.863], [6.574, 10.056, 18.139], [6.732, 4.967, 20.279], [4.383, 5.231, 19.231], [0.167, 6.766, 21.873], [8.841, 10.824, 19.157], [0.202, 1.515, 23.826], [7.934, 10.268, 22.07], [8.79, 10.357, 14.934], [5.233, 6.294, 14.829], [5.609, 8.462, 16.231], [8.014, 8.658, 18.556], [8.171, 7.889, 10.825], [1.452, 2.856, 15.622], [5.08, 10.348, 14.31], [9.072, 1.48, 16.753], [1.074, 3.058, 17.99], [9.341, 4.576, 12.435], [2.694, 5.698, 16.06], [8.599, 8.305, 16.528], [9.72, 2.952, 14.575], [2.339, 9.562, 13.477], [6.53, 1.182, 16.109], [5.742, 9.454, 12.701]]}, "run_times": ["melt and quench of 2 cells with the learned potential PET-MAD, 64 runs (160 atoms): 1,938 to 5,224 s each on 4 vCPUs (AMD EPYC, Intel Xeon).", "r²SCAN relaxation, 127 runs (160 atoms): 118 to 1,087 s each on 16 vCPUs (AMD EPYC, Intel Xeon).", "HSE06 single point, 4 runs (160 atoms): 480 to 941 s each on 16 vCPUs (AMD EPYC, Intel Xeon)."]}